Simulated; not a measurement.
{"formula": "C15H11BF2N2", "space_group": "C2/c", "property": "relaxed structure and formation energy", "method": {"name": "r²SCAN+rVV10", "program": "dft", "known_error": "On molecular and organic crystals with hydrogen in our tests, none with a Hubbard U, it put 14 formation energies 0.1 eV per atom below their measured enthalpies, and made volumes 5% too small, on average. Its competing phases and elements may have used any of our builds. Put on one zero, their energies agreed within 0.13 meV per atom in nine of ten, but about one magnetic run in fifty ended in another state."}, "notes": ["The hull is built from a list of measured and predicted phases of these elements, in the same method. Most of those were relaxed by a learned potential and then loosely by DFT, which in a few left the potential's cell as it was.", "The formation energy leaves out zero-point energy, which matters with so much hydrogen.", "The cohesive energy is relative to free atoms, and not to free molecules.", "An organic compound can lie far above the hull and still keep, since its bonds change only over high barriers.", "The groups are judged by their atoms' distances, and leave out bonds to metals.", "A label such as C1 counts that element's sites, in the structure's order.", "The formation energy is relative to graphite, H₂ molecules, α-rhombohedral B, N₂ molecules and F₂ molecules.", "Our list of phases has no other structure of this formula, so none was compared."], "caution": "Some of these results are doubtful; see the notes after them.", "values": {"formation_energy_eV_per_atom": -0.27, "energy_above_hull_meV_per_atom": 201, "cohesive_energy_eV_per_atom": 5.4, "band_gap_eV": 1.85, "gap_is_direct": true, "least_direct_gap_eV": 1.85, "density_g_per_cm3": 1.47, "volume_Å3_per_atom": 9.76, "magnetic_order": "none", "covalent_groups_of_non_metals_per_formula_unit": {"C15H11BF2N2": 1}, "dimensions_of_bonding": 0, "is_polar": false, "nearest_neighbours_Å": {"C–H": 1.08, "C–N": 1.34, "B–F": 1.39, "C–C": 1.39}, "neighbours": {"C1 and C3": "3 C at 1.40 to 1.47 Å", "C2, C4, C5, C7 and C8": "1 H at 1.08 Å and 2 C at 1.39 to 1.41 Å (C–C–C 106 to 121°)", "C6": "1 H at 1.08 Å, 1 N at 1.34 Å and 1 C at 1.40 Å (N–C–C 110°)", "C9": "1 N at 1.39 Å and 2 C at 1.40 and 1.41 Å", "H1, H2, H3, H4, H5 and H6": "1 C at 1.08 Å", "B": "2 F at 1.39 Å (109° apart) and 2 N at 1.55 Å", "N": "2 C at 1.34 and 1.39 Å (108° apart) and 1 B at 1.55 Å", "F": "1 B at 1.39 Å"}, "lowest_mixture_of_other_formulas": [{"formula": "C", "share_of_atoms": 0.435}, {"formula": "CH4", "space_group": "I-43m", "share_of_atoms": 0.242, "formation_energy_eV_per_atom": -0.258, "structure_is_from": "the Materials Project"}, {"formula": "NH4F", "space_group": "P-43m", "share_of_atoms": 0.194, "formation_energy_eV_per_atom": -0.962, "structure_is_from": "our own calculations"}, {"formula": "BNH3F3", "space_group": "Pbca", "share_of_atoms": 0.086, "formation_energy_eV_per_atom": -1.88, "structure_is_from": "the Materials Project"}, {"formula": "BN", "space_group": "P6_3/mmc", "share_of_atoms": 0.043, "formation_energy_eV_per_atom": -1.409, "structure_is_from": "the Materials Project"}], "energy_above_that_mixture_meV_per_atom": 201}, "structure": {"cell": {"a": 6.16, "b": 20.324, "c": 9.887, "beta": 102.11}, "sites": [["C", "4e", 0, 0.0184, 0.25], ["C", "4e", 0, 0.1558, 0.25], ["C", "4e", 0, 0.9458, 0.25], ["C", "8f", 0.0226, 0.3796, 0.4389], ["C", "8f", 0.1046, 0.4341, 0.1103], ["C", "8f", 0.1092, 0.3243, 0.1062], ["C", "8f", 0.1598, 0.0533, 0.1974], ["C", "8f", 0.1595, 0.1217, 0.1971], ["C", "8f", 0.1888, 0.0888, 0.8153], ["H", "4e", 0, 0.209, 0.25], ["H", "8f", 0.0614, 0.4854, 0.0975], ["H", "8f", 0.0701, 0.2731, 0.0848], ["H", "8f", 0.1896, 0.3783, 0.5002], ["H", "8f", 0.2847, 0.1482, 0.1565], ["H", "8f", 0.2815, 0.0265, 0.1545], ["B", "4e", 0, 0.7971, 0.25], ["N", "8f", 0.192, 0.157, 0.8198], ["F", "8f", 0.0687, 0.2425, 0.6519]], "relaxed_in": "r²SCAN+rVV10", "before_relaxation": {"source": "a measured one from the Crystallography Open Database", "space_group": "C2/c", "cell": {"a": 6.284, "b": 20.734, "c": 9.945, "beta": 103.56}, "sites": [["C", "4e", 0, 0.0158, 0.25], ["C", "4e", 0, 0.1508, 0.25], ["C", "4e", 0, 0.9444, 0.25], ["C", "8f", 0.0215, 0.3797, 0.4377], ["C", "8f", 0.1051, 0.4333, 0.1116], ["C", "8f", 0.1095, 0.3253, 0.1075], ["C", "8f", 0.1453, 0.0501, 0.1896], ["C", "8f", 0.1452, 0.1173, 0.1895], ["C", "8f", 0.1885, 0.0894, 0.8144], ["H", "4e", 0, 0.1966, 0.25], ["H", "8f", 0.0612, 0.4771, 0.098], ["H", "8f", 0.0643, 0.2819, 0.0885], ["H", "8f", 0.1681, 0.3797, 0.4914], ["H", "8f", 0.2443, 0.1402, 0.1481], ["H", "8f", 0.2448, 0.0274, 0.1483], ["B", "4e", 0, 0.7989, 0.25], ["N", "8f", 0.1919, 0.1564, 0.8187], ["F", "8f", 0.0612, 0.2392, 0.6515]]}}, "measured": ["Measured at 100 K: a = 6.284 Å, b = 20.734 Å, c = 9.945 Å and β = 103.56° (Kee et al., The journal of physical chemistry. B, 2005; COD 1506400). The relaxed volume is 3.9% smaller. In the measured cell, the relaxed fractional coordinates put every atom but H within 0.14 Å of its measured place, and every H within 0.30 Å. A measured place of H is often rough, above all where it was found with X-rays, which hardly see H and put it too near the atom that it is bonded to."], "notes_on_the_results": {"notes": ["DFT reaches this structure both by itself and after a learned potential has taken the relaxation's first steps. No distortion of lower symmetry was looked for, except any that an order of spins or orbitals brings, so the crystal may be unstable against one.", "The strongest bonds, judged by their lengths, form separate C₁₅H₁₁BN₂F₂ groups, and the shortest contact between those is H–H at 2.01 Å. Between atoms other than H it is C–F at 3.05 Å.", "The NH₄F in the mixture lies 11 meV per atom below a measured form, which is in space group P6_3mc (COD 2107259).", "No moments survive from a start with parallel spins.", "The band gap is direct, at a point near k = (0.51, 0.1, −0.26). Here k is in the reciprocal axes of the conventional cell.", "In our tests on crystals of molecules, so narrow a gap in r²SCAN+rVV10 was typically 25 to 40% narrower than HSE06's, which may itself be too narrow."]}, "run_times": {"relaxation_and_ground_state": ["The learned potential PET-MAD, first guess at the structure, which DFT may not use (62 atoms): 29 s on 4 vCPUs (AMD EPYC).", "r²SCAN+rVV10 single point, 2 runs (62 atoms, spin-polarised): 11 s (16 k-points) and 34 s (20 k-points) on 16 vCPUs.", "r²SCAN+rVV10 relaxation, 4 runs (62 atoms): from 10 s (20 k-points, 2 steps) to 31 s (16 k-points, 14 steps) on 16 vCPUs (AMD EPYC), summing to 77 s.", "r²SCAN+rVV10 single point with band energies, 3 runs (62 atoms, 20 k-points): from 13 s (bands at 15 k-points) to 22 s (bands at 53 k-points) on 16 vCPUs (AMD EPYC), summing to 55 s.", "Together these used 49 vCPU-minutes."]}}